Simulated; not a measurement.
{"formula": "Ge2SeS", "space_group": "P2_1/m", "property": "core-level binding energy in X-ray photoemission", "of": {"line": "Se 3d5/2"}, "method": {"name": "HSE06 without the valence electrons' spin–orbit coupling, with a core electron taken out of one atom in a supercell of 48 atoms, and the valence electrons relaxed (ΔSCF)", "program": "dft", "known_error": "In our tests without moments, this calculation in HSE06 put 15 measured lines of elements past Ti too low by 0.4 to 2.8 eV, so only differences between one element's crystals should be set against measurements."}, "notes": ["The hole leaves the supercell charged. The DFT code adds 0.17 eV for its periodic images, with the electrons' permittivity of 11.4 to 12.4 that it gives in r²SCAN.", "Counted from the valence band's top, an energy tells as much of that top as of the atom's charge, and a spectrum that is counted from the Fermi level would lie higher.", "The energies are the calculation's own, with no measured line to set their scale. In the supercell, the DFT code's search for a lower state of the electrons was off. Satellites, vibrations and surfaces are left out.", "The remaining notes are on the crystal's structure and ground state.", "The gap in r²SCAN+rVV10 is typically 20 to 30% too narrow, by our tests."], "structure": {"cell": {"a": 4.499, "b": 3.708, "c": 10.725, "beta": 90.54}, "sites": [["Ge", "2e", 0.1103, 0.25, 0.3669], ["Ge", "2e", 0.3631, 0.25, 0.8847], ["Se", "2e", 0.5082, 0.25, 0.6536], ["S", "2e", 0.9856, 0.25, 0.1462]], "relaxed_in": "r²SCAN+rVV10", "starting_structure": "an ordered model of a disordered alloy, made by putting other elements into a structure from the Materials Project or the Crystallography Open Database and relaxing it with the learned potential PET-OMat"}, "values": {"binding_energy_from_the_valence_band_top_eV": 53.08, "counted_from": "the valence band's top"}, "ground_state": {"method": "r²SCAN+rVV10", "program": "dft", "energy_above_hull_meV_per_atom": 30, "magnetic_order": "none"}, "notes_on_the_results": {"notes": ["The same calculation in plain r²SCAN gives 54.26 eV. Part of that difference is the core's own, and alike in all of the element's crystals."]}, "run_times": {"this_property": ["HSE06 single point (8 atoms, 48 k-points): 18 s on 16 vCPUs (AMD EPYC).", "r²SCAN DFPT permittivity and Born charges with their ground state (8 atoms, 100 k-points, 480-point k-mesh for the density and further k-points of its own for the field's response): 68 s on 16 vCPUs (AMD EPYC).", "pydefect, image-charge correction: 2 s on 4 vCPUs (AMD EPYC).", "HSE06 ΔSCF core-level binding energy from a ground state and a spin-polarised core-hole run (48 atoms, 8 k-points): 36 min on 32 vCPUs (AMD EPYC).", "r²SCAN+rVV10 single point (8 atoms, 48 k-points): 6 s on 4 vCPUs (AMD EPYC).", "r²SCAN single point (8 atoms, 48 k-points): 7 s on 4 vCPUs (AMD EPYC).", "r²SCAN ΔSCF core-level binding energy from a ground state and a spin-polarised core-hole run (48 atoms, 8 k-points): 72 s on 16 vCPUs (AMD EPYC).", "Together these used 20 vCPU-hours."]}}